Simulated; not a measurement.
{"formula": "CaPdPt2O6", "space_group": "Cmmm", "property": "shifts of the vibrations at Γ with pressure", "method": {"name": "harmonic modes at Γ, from force constants by perturbation theory in r²SCAN, in cells with 2% less and more volume, with the shape and atoms relaxed", "program": "The DFT code, with our own scripts for the modes and their slopes", "known_error": "In our tests on 14 insulators without moments, half of 62 measured slopes, all under 10 cm⁻¹ per GPa, were met within 0.4, and nine in ten within 1.1."}, "notes": ["A Grüneisen parameter is −d ln ν/d ln V, and a slope is that times the frequency over the bulk modulus, both at zero pressure and 0 K.", "In our tests, two codes' Grüneisen parameters differed by up to 0.15 for lines above 170 cm⁻¹, and mostly by up to 0.4 for those from 90 to 150, and none under 90 was compared. For a line near 90 cm⁻¹ that pressure softens fast, they were −5.9 and −4.4.", "Polar modes are taken at their transverse frequencies.", "The values leave out spin–orbit coupling."], "caution": "The crystal's structure or ground state is in some doubt; see the notes after the results.", "values": {"highest_mode_slope_cm-1_per_GPa": 5.5, "highest_mode_gruneisen_parameter": 1.66, "least_gruneisen_parameter_of_modes_from_50_cm-1": 0.3, "modes": [{"frequency_cm-1": 119, "symmetry": "Au", "allowed_in": "neither Raman nor infrared", "gruneisen_parameter": 0.3, "slope_cm-1_per_GPa": 0.2, "kinetic_energy_and_motion": "Pt 91%"}, {"frequency_cm-1": 134, "symmetry": "B3u", "allowed_in": "infrared", "gruneisen_parameter": 1.0, "slope_cm-1_per_GPa": 0.6, "kinetic_energy_and_motion": "Pt 67%, Ca 24%"}, {"frequency_cm-1": 152, "symmetry": "B1u", "allowed_in": "infrared", "gruneisen_parameter": 0.7, "slope_cm-1_per_GPa": 0.6, "kinetic_energy_and_motion": "Pd 73%"}, {"frequency_cm-1": 153, "symmetry": "B2u", "allowed_in": "infrared", "gruneisen_parameter": 1.1, "slope_cm-1_per_GPa": 0.8, "kinetic_energy_and_motion": "Pt 56%, Ca 19%, Pd 17%"}, {"frequency_cm-1": 176, "symmetry": "B3u", "allowed_in": "infrared", "gruneisen_parameter": 1.3, "slope_cm-1_per_GPa": 1.1, "kinetic_energy_and_motion": "Ca 42%, Pt 32%, Pd 21%"}, {"frequency_cm-1": 181, "symmetry": "B1u", "allowed_in": "infrared", "gruneisen_parameter": 0.62, "slope_cm-1_per_GPa": 0.6, "kinetic_energy_and_motion": "Ca 61%, Pt 20%"}, {"frequency_cm-1": 238, "symmetry": "B3u", "allowed_in": "infrared", "gruneisen_parameter": 1.8, "slope_cm-1_per_GPa": 2.1, "kinetic_energy_and_motion": "Pd 48%, Ca 27%, Pt 20%"}, {"frequency_cm-1": 254, "symmetry": "B2u", "allowed_in": "infrared", "gruneisen_parameter": 1.71, "slope_cm-1_per_GPa": 2.1, "kinetic_energy_and_motion": "Pd 55%, Pt 41%"}, {"frequency_cm-1": 290, "symmetry": "B2u", "allowed_in": "infrared", "gruneisen_parameter": 1.96, "slope_cm-1_per_GPa": 2.8, "kinetic_energy_and_motion": "Ca 68%, Pt 22%"}, {"frequency_cm-1": 309, "symmetry": "B3g", "allowed_in": "Raman", "gruneisen_parameter": 0.96, "slope_cm-1_per_GPa": 1.5, "kinetic_energy_and_motion": "O 100%"}, {"frequency_cm-1": 332, "symmetry": "B1g", "allowed_in": "Raman", "gruneisen_parameter": 1.18, "slope_cm-1_per_GPa": 1.9, "kinetic_energy_and_motion": "O 100%"}, {"frequency_cm-1": 375, "symmetry": "B1u", "allowed_in": "infrared", "gruneisen_parameter": 1.26, "slope_cm-1_per_GPa": 2.4, "kinetic_energy_and_motion": "O 80%, Ca 19%"}, {"frequency_cm-1": 386, "symmetry": "Ag", "allowed_in": "Raman", "gruneisen_parameter": 1.21, "slope_cm-1_per_GPa": 2.3, "kinetic_energy_and_motion": "O 100%"}, {"frequency_cm-1": 461, "symmetry": "B2u", "allowed_in": "infrared", "gruneisen_parameter": 0.87, "slope_cm-1_per_GPa": 2.0, "kinetic_energy_and_motion": "O 94%"}, {"frequency_cm-1": 501, "symmetry": "B3u", "allowed_in": "infrared", "gruneisen_parameter": 1.2, "slope_cm-1_per_GPa": 3.0, "kinetic_energy_and_motion": "O 85%"}, {"frequency_cm-1": 515, "symmetry": "B3g", "allowed_in": "Raman", "gruneisen_parameter": 1.65, "slope_cm-1_per_GPa": 4.2, "kinetic_energy_and_motion": "O 100%; stretches Pt–O"}, {"frequency_cm-1": 523, "symmetry": "B2g", "allowed_in": "Raman", "gruneisen_parameter": 1.68, "slope_cm-1_per_GPa": 4.4, "kinetic_energy_and_motion": "O 100%; stretches Pt–O"}, {"frequency_cm-1": 523, "symmetry": "Ag", "allowed_in": "Raman", "gruneisen_parameter": 1.2, "slope_cm-1_per_GPa": 3.1, "kinetic_energy_and_motion": "O 100%"}, {"frequency_cm-1": 564, "symmetry": "Au", "allowed_in": "neither Raman nor infrared", "gruneisen_parameter": 1.61, "slope_cm-1_per_GPa": 4.5, "kinetic_energy_and_motion": "O 91%; stretches Pt–O"}, {"frequency_cm-1": 573, "symmetry": "B1u", "allowed_in": "infrared", "gruneisen_parameter": 1.54, "slope_cm-1_per_GPa": 4.4, "kinetic_energy_and_motion": "O 89%; stretches Pt–O"}, {"frequency_cm-1": 575, "symmetry": "B2u", "allowed_in": "infrared", "gruneisen_parameter": 1.21, "slope_cm-1_per_GPa": 3.5, "kinetic_energy_and_motion": "O 89%"}, {"frequency_cm-1": 615, "symmetry": "B3u", "allowed_in": "infrared", "gruneisen_parameter": 1.84, "slope_cm-1_per_GPa": 5.6, "kinetic_energy_and_motion": "O 92%; stretches Pt–O"}, {"frequency_cm-1": 630, "symmetry": "B1g", "allowed_in": "Raman", "gruneisen_parameter": 1.6, "slope_cm-1_per_GPa": 5.0, "kinetic_energy_and_motion": "O 100%; stretches Pt–O and Pd–O"}, {"frequency_cm-1": 646, "symmetry": "B2u", "allowed_in": "infrared", "gruneisen_parameter": 1.66, "slope_cm-1_per_GPa": 5.3, "kinetic_energy_and_motion": "O 90%; stretches Pd–O and Pt–O"}, {"frequency_cm-1": 663, "symmetry": "B1g", "allowed_in": "Raman", "gruneisen_parameter": 1.69, "slope_cm-1_per_GPa": 5.5, "kinetic_energy_and_motion": "O 100%; stretches Pt–O"}, {"frequency_cm-1": 665, "symmetry": "Ag", "allowed_in": "Raman", "gruneisen_parameter": 1.55, "slope_cm-1_per_GPa": 5.1, "kinetic_energy_and_motion": "O 100%; stretches Pd–O and Pt–O"}, {"frequency_cm-1": 673, "symmetry": "B3u", "allowed_in": "infrared", "gruneisen_parameter": 1.66, "slope_cm-1_per_GPa": 5.5, "kinetic_energy_and_motion": "O 90%; stretches Pd–O and Pt–O"}], "bulk_modulus_GPa": 201, "percent_change_of_axes_for_1_percent_of_volume": {"a": 0.3, "b": 0.3, "c": 0.39}}, "structure": {"cell": {"a": 7.23, "b": 10.198, "c": 3.206}, "sites": [["Ca", "2a", 0, 0, 0], ["Pd", "2b", 0.5, 0, 0], ["Pt", "4f", 0.25, 0.25, 0.5], ["O", "4j", 0, 0.1631, 0.5], ["O", "8p", 0.2064, 0.3695, 0]], "relaxed_in": "r²SCAN", "starting_structure": "a guess, made by putting other elements into another crystal's structure, and relaxing or resizing it with learned potentials"}, "ground_state": {"method": "r²SCAN", "program": "dft", "energy_above_hull_meV_per_atom": 0, "magnetic_order": "none"}, "notes_on_the_results": {"notes": ["A separate calculation of its harmonic spectrum, by frozen waves, found no imaginary mode at its own wavevectors.", "The remaining notes are on the crystal's structure and ground state.", "In our tests on compounds of Rh, Ir, Pd, Pt or Au with oxygen or a halogen, so narrow a gap in r²SCAN was typically 45 to 65% narrower than HSE06's, which may itself be too wide."]}, "run_times": {"this_property": ["r²SCAN relaxation in a fixed cell, 6 runs (10 atoms, 300 k-points): from 6 s to 17 s (both of those: 2 steps) on 16 vCPUs (AMD EPYC), summing to 61 s.", "r²SCAN DFPT Γ-point phonons with their ground state, 3 runs (10 atoms, 300 k-points): 18 to 59 s each on 16 vCPUs, summing to 2.0 min.", "Together these used 48 vCPU-minutes."]}}